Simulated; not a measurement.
{"formula": "In3AsP2", "space_group": "Cc", "property": "large polarons", "method": {"name": "r²SCAN+rVV10, by Fröhlich's model and Feynman's solution of it, from the band masses, the Born charges and the vibrations at Γ, with the response to a field in r²SCAN", "program": "dft", "known_error": "In our tests on six simple semiconductors and halides, the electrons' coupling lay within 20% of the value that follows from measurements in five (listed by Devreese, arXiv:cond-mat/0004497) and was half of it in CuCl (whose measured phonon we took from memory), and holes, edges of d or f bands and compounds of Pb, Bi or Po weren't tested."}, "notes": ["Spin–orbit coupling is left out. Where an edge is made of the levels of In or As, other than s levels, it can change that carrier's mass severalfold, and the other values change with the mass.", "Masses are in electron masses, at the polar phonons' energy from each band edge, and α is the Fröhlich coupling. The model leaves out short-range forces, which can trap a carrier whatever its α."], "caution": "Some of these results are doubtful; see the notes after them.", "values": {"electron_frohlich_coupling": 0.092, "electron_polaron_binding_meV": 3.5, "electron_polaron_mass_m_e": 0.058, "hole_frohlich_coupling": 0.274, "hole_polaron_binding_meV": 10, "hole_polaron_mass_m_e": 0.48, "mean_longitudinal_polar_phonon_meV": 38}, "structure": {"cell": {"a": 7.286, "b": 12.624, "c": 7.284, "beta": 109.45}, "sites": [["In", "4a", 0, 0.083, 0], ["In", "4a", 0.0097, 0.2459, 0.5008], ["In", "4a", 0.0118, 0.4124, 0.0086], ["As", "4a", 0.3821, 0.0842, 0.1275], ["P", "4a", 0.3819, 0.2517, 0.6285], ["P", "4a", 0.3825, 0.417, 0.1282]], "relaxed_in": "r²SCAN+rVV10", "starting_structure": "a calculated one from the Alexandria database"}, "ground_state": {"method": "r²SCAN+rVV10", "program": "dft", "energy_above_hull_meV_per_atom": 2, "magnetic_order": "none"}, "notes_on_the_results": {"notes": ["ε∞ is 10.49 and ε₀ is 13.4, and 1/ε∞ − 1/ε₀, as a mean over directions, is 0.0207. The longitudinal polar modes that screen most lie between 28 and 42 meV.", "Electrons, at Γ: the conductivity mass is 0.057, and α uses ⟨√m⟩² = 0.055. Summed over the polar modes, α is 0.09, and with a mean phonon of 38 meV the length √(ħ/2mω) is 43.0 Å. The polaron is bound by 3.5 meV, and its mass is 0.058.", "Holes, at Γ: the conductivity mass is 0.45, and α uses ⟨√m⟩² = 0.49, over 3 bands. Summed over the polar modes, α is 0.27, and with a mean phonon of 38 meV the length √(ħ/2mω) is 14.4 Å. The polaron is bound by 10.4 meV, and its mass is 0.48. By direction and band, the masses run from about 0.049 to 2.2 or more, so one mass stands for them only roughly.", "Each band within 0.12 eV of an edge is calculated out to 0.4 Å⁻¹ from it, and interpolated smoothly between the calculated directions. The conductivity mass is from the carriers' mean squared speed in those bands, by Boltzmann's weights. Their kT is set to two fifths of the phonons' energy, so that a parabolic band's current would be carried at that energy.", "For the coupling and the range of masses, a band is taken as a parabola in each direction, which understates α and the polaron's mass where it flattens further out. Where it doesn't reach the phonons' energy, the parabola is fitted where it comes nearest to that, and is rough. In the coupling, a split-off band counts by its Boltzmann factor at 300 K, or is left out if it's over 0.04 eV away and flat in some direction. A polaron's mass is the conductivity mass times the factor that Feynman's whole solution gives for the ellipsoid that best fits its band.", "With so narrow a calculated gap, ε∞ and a light band's mass can be far off, and the polarons' values with them.", "The remaining notes are on the crystal's structure and ground state.", "At its size, the gap in r²SCAN+rVV10 is typically 20 to 40% too narrow, by our tests, and can be under half the real one."]}, "run_times": {"this_property": ["r²SCAN+rVV10 finite-difference Γ-point phonons with their ground state (12 atoms, 5×5×5 k-mesh): 4.1 min on 16 vCPUs (AMD EPYC).", "r²SCAN DFPT permittivity and Born charges with their ground state (12 atoms, 5×5×5 k-mesh, further k-points of its own for the field's response): 3.8 min on 16 vCPUs (Intel Xeon).", "r²SCAN+rVV10 single point with band energies (12 atoms, 80 k-points, bands at 105 k-points): 13 s on 16 vCPUs (AMD EPYC).", "r²SCAN+rVV10 single point with band energies (12 atoms, 80 k-points, bands at 169 k-points): 6.2 min on 4 vCPUs (Intel Xeon).", "Together these used 2.6 vCPU-hours."]}}